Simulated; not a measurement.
{"formula": "SrCrF6", "space_group": "R-3", "property": "band gap", "method": {"name": "HSE06, without phonons or spin–orbit coupling", "program": "dft", "known_error": "In our tests on 44 magnetic insulators of 3d metals, HSE06 missed the measured gap, mostly an edge of absorption, by 0.7 eV on average, and was usually too wide."}, "notes": ["The least direct gap is taken within one spin.", "Excitations within a partly filled d shell can absorb light far below this gap.", "Coordinates of k are in the reciprocal axes of the conventional cell.", "The remaining notes are on the crystal's structure and ground state.", "r²SCAN+U can choose the wrong magnetic order, or give one to a crystal that really has none."], "caution": "The crystal's structure or ground state is in some doubt; see the notes after the results.", "structure": {"cell": {"a": 5.292, "c": 14.748}, "sites": [["Sr", "3a", 0, 0, 0], ["Cr", "3b", 0, 0, 0.5], ["F", "18f", 0.0227, 0.291, 0.4278]], "relaxed_in": "r²SCAN+U (U = 1 eV on Cr)", "starting_structure": "a calculated one from the Open Quantum Materials Database"}, "values": {"band_gap_eV": 3.22, "gap_type": "indirect", "valence_top_at": "zone-boundary point k = (0.5, 0, 0.5)", "conduction_bottom_at": "Γ", "least_direct_gap_eV": 3.35, "least_direct_gap_at": "zone-boundary point k = (0.5, 0, 0.5)", "sizes_of_the_largest_moments_within_atomic_spheres_μB": {"Cr": 1.64}}, "ground_state": {"method": "r²SCAN+U", "program": "dft", "energy_above_hull_meV_per_atom": 31, "band_gap_eV": 1.12, "magnetic_order": "ferromagnetic", "kind_of_order_is_decided_in_this_method": false}, "notes_on_the_results": {"notes": ["Both edges belong to the majority spin.", "The remaining notes are on the crystal's structure and ground state.", "The crystal's relaxation began in space group P-1 with 8 atoms in the primitive cell, and ended within 0.03 Å of the higher symmetry of space group R-3.", "The crystal lies 31 meV per atom above another structure of this formula, one from the Materials Project in space group C2/m.", "The magnetic order is undecided, since the lowest states are too close to rank with confidence.", "The gap depends on the order: in r²SCAN+U and on the same k-points, another state, with opposed spins and no net moment, has a gap that is 0.09 eV wider."]}, "run_times": {"this_property": ["HSE06 single point with band energies (8 atoms, 60 k-points, bands at 6 k-points, spin-polarised): 35 s on 16 vCPUs (AMD EPYC)."]}}